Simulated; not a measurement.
{"formula": "C13H14N6O2", "space_group": "P-1", "property": "refractive index and optical absorption", "method": {"name": "r²SCAN+rVV10 by independent particles, moved to HSE06's gap, without excitons, local fields, phonons or spin–orbit coupling", "program": "dft", "known_error": "In our tests on three crystals of molecules or rare-gas atoms the refractive index was 6 to 9% too high, partly because their relaxed cells are denser than the measured ones."}, "notes": ["Local fields, which are strong in a molecule or a molecular ion, would lower the index most along its bonds, and can halve the birefringence, though they hardly changed a carbonate's.", "The onsets rest on HSE06's gap, which is too narrow in such crystals, and leave out excitons, which lower a real edge and so take back much of that error, or reverse it. In our two tests, that gap lay 0.3 and 0.4 eV above the measured edge of absorption.", "Coordinates of k are in the reciprocal axes of the conventional cell.", "The remaining notes are on the crystal's structure and ground state.", "In a crystal of molecules, the gap in r²SCAN+rVV10 was typically 35 to 45% narrower than by G₀W₀ in our tests."], "structure": {"cell": {"a": 8.092, "b": 9.233, "c": 9.38, "alpha": 108.51, "beta": 101.31, "gamma": 98.95}, "sites": [["C", "2i", 0.0142, 0.3745, 0.321], ["C", "2i", 0.0473, 0.5078, 0.7348], ["C", "2i", 0.0381, 0.7058, 0.1866], ["C", "2i", 0.0981, 0.7365, 0.6546], ["C", "2i", 0.1344, 0.1741, 0.4554], ["C", "2i", 0.1981, 0.7908, 0.162], ["C", "2i", 0.2163, 0.0898, 0.9786], ["C", "2i", 0.207, 0.3794, 0.3447], ["C", "2i", 0.256, 0.3097, 0.193], ["C", "2i", 0.29, 0.7585, 0.6871], ["C", "2i", 0.3427, 0.1639, 0.9271], ["C", "2i", 0.3822, 0.3946, 0.1505], ["C", "2i", 0.4265, 0.3192, 0.0147], ["H", "2i", -0.0136, 0.784, 0.2718], ["H", "2i", 0.0661, 0.3512, 0.9207], ["H", "2i", 0.1203, 0.929, 0.5777], ["H", "2i", 0.144, -0.0306, 0.9135], ["H", "2i", 0.1699, 0.8915, 0.1332], ["H", "2i", 0.2377, 0.7141, 0.0661], ["H", "2i", 0.2855, 0.4989, 0.4069], ["H", "2i", 0.3055, 0.8334, 0.2671], ["H", "2i", 0.3262, 0.6468, 0.6481], ["H", "2i", 0.3436, 0.8345, 0.6308], ["H", "2i", 0.35, 0.8103, 0.8125], ["H", "2i", 0.3748, 0.1024, 0.8208], ["H", "2i", 0.4464, 0.515, 0.224], ["H", "2i", 0.4727, 0.6198, 0.0202], ["O", "2i", 0.0849, 0.5857, 0.2445], ["O", "2i", 0.1951, 0.4901, 0.7605], ["N", "2i", 0.0379, 0.8427, 0.5954], ["N", "2i", 0.1736, 0.1605, 0.1094], ["N", "2i", 0.2194, 0.0977, 0.5312], ["N", "2i", 0.2479, 0.2857, 0.4405], ["N", "2i", 0.3895, 0.1674, 0.5618], ["N", "2i", 0.409, 0.2789, 0.5075]], "relaxed_in": "r²SCAN+rVV10", "starting_structure": "a measured one from the Crystallography Open Database"}, "values": {"refractive_index_at_long_wavelengths": 1.74, "electronic_permittivity": 3.04, "refractive_index_at_589_nm": 1.78, "refractive_index_at_589_nm_by_polarisation": {"at 39° from c": 1.67, "at 24° from a": 1.76, "at 35° from b": 1.91}, "birefringence_at_long_wavelengths": 0.215, "birefringence_at_589_nm": 0.244, "abbe_number": 24, "onset_of_direct_absorption_at_1_per_μm_eV": 4.08, "onset_above_band_gap_eV": 0.12, "onset_of_direct_absorption_at_10_per_μm_eV": 4.23, "direct_absorption_at_589_nm_per_μm": 0, "efficiency_of_an_ideal_solar_cell_0.5_μm_thick_by_direct_absorption_percent": 0.0}, "ground_state": {"method": "r²SCAN+rVV10", "program": "dft", "energy_above_hull_meV_per_atom": 248, "magnetic_order": "none"}, "notes_on_the_results": {"notes": ["Every transition is moved up by 0.84 eV, which makes the least direct gap 4.08 eV, as in HSE06. The band gap in HSE06 is 3.97 eV, and without phonons nothing is absorbed between the two.", "The transition across r²SCAN+rVV10's least direct gap, at the zone-boundary point k = (0.5, 0, 0), is forbidden or nearly so: its Kane energy 2|p|²/m is under 0.01 eV. The first transition at that point whose mean Kane energy is 1 eV or more lies 1.14 eV higher.", "Some polarisation reaches 1 per μm at 4.08 eV, and at 4.88 eV all of them do, a spread of 0.79 eV. The first polarisation lies at 27° from b and the last at 49° from c, 85° apart.", "Up to 11 eV, the mean ε₂, smoothed by 0.1 eV, has 6 peaks, of which the lowest in energy and the most prominent are 2.1 at 4.3 eV, 1.8 at 5.2 eV, 2.6 at 5.8 eV and 4.4 at 6.4 eV.", "The remaining notes are on the crystal's structure and ground state.", "Its volume ends 8% smaller than in the measured structure from which it began. The calculation leaves out thermal and zero-point expansion."]}, "run_times": {"this_property": ["HSE06 single point with band energies (70 atoms, 12 k-points, bands at 6 k-points): 52 s on 32 vCPUs (Intel Xeon).", "r²SCAN+rVV10 single point with independent-particle optics (70 atoms, 36 k-points, 268 bands, k·p interpolation between the k-points): 65 s on 16 vCPUs (Intel Xeon).", "r²SCAN+rVV10 single point with independent-particle optics (70 atoms, 36 k-points, 1 k-point for the optics, 96 empty bands): 56 s on 16 vCPUs (Intel Xeon).", "Together these used 60 vCPU-minutes."]}}